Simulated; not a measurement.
{"formula": "Y7InS5", "space_group": "Cmcm", "property": "plasma frequency and Fermi velocity", "method": {"name": "r²SCAN", "program": "The DFT code and BoltzTraP2 26.3.1", "known_error": "In our tests on 28 metals, its plasma frequencies missed the measured ones by 13% in the median and were mostly too high, most of all in the magnets Fe and FeSn, at 1.7 and 2.6 times the measured."}, "notes": ["BoltzTraP2 interpolated the bands from 1251 irreducible k-points. The sums over the Fermi surface are at 300 K, without spin–orbit coupling. The plasma frequency is Drude's, unscreened. All electrons are taken to have one mean free path λ, which isn't calculated. Correlations that make electrons heavier are left out."], "structure": {"cell": {"a": 3.933, "b": 13.066, "c": 23.476}, "sites": [["Y", "4c", 0, 0.4843, 0.25], ["Y", "8f", 0, 0.0941, 0.6104], ["Y", "8f", 0, 0.1758, 0.172], ["Y", "8f", 0, 0.363, 0.5354], ["In", "4c", 0, 0.8019, 0.25], ["S", "4a", 0, 0, 0], ["S", "8f", 0, 0.2731, 0.0699], ["S", "8f", 0, 0.4567, 0.6387]], "relaxed_in": "r²SCAN", "starting_structure": "a calculated one from the Alexandria database"}, "values": {"plasma_frequency_eV": 2.55, "rms_fermi_velocity_1e5_m_per_s": 3.45, "resistivity_times_mean_free_path_1e-16_ohm_m2": 28.3, "lowest_plasma_frequency_eV": 1.99, "highest_plasma_frequency_eV": 2.95, "resistivity_times_mean_free_path_along_best_axis_1e-16_ohm_m2": 20.7, "resistivity_times_mean_free_path_along_worst_axis_1e-16_ohm_m2": 41.7}, "ground_state": {"method": "r²SCAN", "program": "dft", "energy_above_hull_meV_per_atom": 3, "magnetic_order": "none"}, "notes_on_the_results": {"notes": ["The plasma frequency is 2.95 eV along a, 2.60 along b and 1.99 along c, with a root mean square of 2.55. On their own k-mesh, these sums have 0.48 states per eV and atom at the Fermi level.", "The resistivity times λ is 20.7 × 10⁻¹⁶ Ω m² along a, 29.4 along b and 41.7 along c, with a harmonic mean of 28.3."]}, "run_times": {"this_property": ["r²SCAN single point with band energies, 10 runs (26 atoms, 80 k-points): from 26 s (bands at 44 k-points) to 1.7 min (bands at 626 k-points) on 16 vCPUs, summing to 11 min.", "BoltzTraP2, band interpolation and Boltzmann transport, 5 runs (26 atoms, 12 bands): from 3 s (44 irreducible k-points) to 10 s (1,251 irreducible k-points) on 4 vCPUs (Intel Xeon), summing to 24 s.", "Together these used 3.0 vCPU-hours."]}}